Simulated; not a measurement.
{"formula": "LaAsO3", "space_group": "R3m", "property": "elastic stiffness", "method": {"name": "r²SCAN, from the stresses under strains of about 1% with the atoms relaxed, at 0 K", "program": "dft", "known_error": "In our tests of r²SCAN on semiconductors and insulators without moments, the bulk modulus was typically 6% from the measured one (167 crystals), and the shear modulus 4%, mostly too high (57)."}, "notes": ["The constants are the independent ones, in Voigt's notation, with x along a and y in the plane of a and b.", "The first three moduli are a polycrystal's, as Hill's means of Reuss's and Voigt's bounds, and they give the sound speeds and the Debye temperature. The hydrostatic bulk modulus is a single crystal's, in the limit of zero pressure. The minimum conductivity is Cahill's estimate of what vibrations alone would carry in the same solid fully disordered, at high temperature, and isn't the crystal's.", "An elastically stable crystal can still have unstable vibrations.", "The remaining notes are on the crystal's structure and ground state.", "The gap in r²SCAN is typically 20 to 30% too narrow, by our tests."], "caution": "Some of these results are doubtful; see the notes after them.", "values": {"bulk_modulus_GPa": 49.4, "shear_modulus_GPa": 11.8, "young_modulus_GPa": 32.9, "poisson_ratio": 0.39, "elastically_stable": true, "elastic_constants_GPa": {"C11": 127, "C12": 97.1, "C13": 42.0, "C33": 29.7, "C44": 12.8, "C14": 8.1}, "density_g_per_cm3": 4.31, "hydrostatic_bulk_modulus_GPa": 27.0, "bulk_modulus_bounds_GPa": [27.0, 71.8], "shear_modulus_bounds_GPa": [8.7, 15.0], "universal_anisotropy_index": 5.3, "bulk_over_shear_modulus": 4.17, "young_moduli_along_x_y_z_GPa": [33.6, 33.6, 14.0], "linear_compressibilities_along_x_y_z_per_TPa": [-3.92, -3.92, 44.8], "longitudinal_sound_speed_km_per_s": 3.89, "transverse_sound_speed_km_per_s": 1.66, "mean_sound_speed_km_per_s": 1.87, "debye_temperature_K": 205, "minimum_lattice_thermal_conductivity_W_per_m_K": 0.54}, "structure": {"cell": {"a": 6.46, "c": 8.37}, "sites": [["La", "3a", 0, 0, 0], ["As", "3a", 0, 0, 0.3627], ["O", "9b", 0.1987, 0.8013, 0.9142]], "relaxed_in": "r²SCAN", "starting_structure": "a calculated one from the Alexandria database"}, "ground_state": {"method": "r²SCAN", "program": "dft", "energy_above_hull_meV_per_atom": 136, "magnetic_order": "none"}, "notes_on_the_results": {"notes": ["The crystal is so anisotropic that its polycrystal's moduli are only a rough guide.", "The remaining notes are on the crystal's structure and ground state.", "The crystal lies 136 meV per atom above another structure of this formula, one from Alexandria in space group P2_1/c.", "Another structure of this formula, one from the Materials Project in space group P2_1/m, lies 132 meV per atom below the crystal."]}, "run_times": {"this_property": ["r²SCAN relaxation in a fixed cell for the elastic constants, 5 runs (5 atoms, 196 k-points): from 16 s (4 steps) to 45 s (5 steps) on 4 vCPUs (Intel Xeon), summing to 3.1 min."]}}